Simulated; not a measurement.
{"formula": "Cs2Pt3O8", "space_group": "C2/m", "property": "plasma frequency and Fermi velocity", "method": {"name": "r²SCAN", "program": "The DFT code and BoltzTraP2 26.3.1", "known_error": "In our tests on 28 metals, its plasma frequencies missed the measured ones by 13% in the median and were mostly too high, most of all in the magnets Fe and FeSn, at 1.7 and 2.6 times the measured."}, "notes": ["BoltzTraP2 interpolated the bands from 7120 irreducible k-points. The sums over the Fermi surface are at 300 K, without spin–orbit coupling. The plasma frequency is Drude's, unscreened. All electrons are taken to have one mean free path λ, which isn't calculated. Correlations that make electrons heavier are left out.", "These are the figures of the magnetic order that is given, and can change much with that order.", "The remaining notes are on the crystal's structure and ground state.", "Without a U, r²SCAN can turn an insulating oxide or halide with moments into a metal.", "r²SCAN can give a metal moments that are too large, or that the real one lacks, and can choose the wrong order."], "caution": "Some of these results are doubtful; see the notes after them.", "values": {"plasma_frequency_eV": 0.45, "rms_fermi_velocity_1e5_m_per_s": 1.39, "resistivity_times_mean_free_path_1e-16_ohm_m2": 383, "lowest_plasma_frequency_eV": 0.03, "highest_plasma_frequency_eV": 0.75, "resistivity_times_mean_free_path_along_best_axis_1e-16_ohm_m2": 145, "resistivity_times_mean_free_path_along_worst_axis_1e-16_ohm_m2": null}, "structure": {"cell": {"a": 14.183, "b": 6.243, "c": 5.319, "beta": 107.57}, "sites": [["Cs", "4i", 0.2711, 0, 0.8126], ["Pt", "2a", 0, 0, 0], ["Pt", "4h", 0, 0.2554, 0.5], ["O", "4i", 0.074, 0, 0.3944], ["O", "4i", 0.4209, 0, 0.5535], ["O", "8j", 0.0751, 0.2224, 0.8772]], "relaxed_in": "r²SCAN", "starting_structure": "a calculated one from the Alexandria database"}, "ground_state": {"method": "r²SCAN", "program": "dft", "energy_above_hull_meV_per_atom": 0, "magnetic_order": "antiferromagnetic", "kind_of_order_is_decided_in_this_method": false}, "notes_on_the_results": {"notes": ["The plasma frequency is 0.75 eV along c, 0.21 along b and 0.03 normal to the bc plane, with a root mean square of 0.45. On their own k-mesh, these sums have 0.069 states per eV and atom at the Fermi level.", "The resistivity times λ is 145 × 10⁻¹⁶ Ω m² along c, 1100 along b and 25000 normal to the bc plane, with a harmonic mean of 383. A product of over 999 isn't given as a value, since it is only rough, and the k-mesh's noise can make it far too low.", "A plasma frequency under 0.2 eV may be mostly the k-mesh's noise.", "In this method it has few carriers, whose number rests on a slight overlap of the bands, so these figures are only rough.", "The remaining notes are on the crystal's structure and ground state.", "The magnetic order is undecided, since the lowest states are too close to rank with confidence."]}, "run_times": {"this_property": ["r²SCAN single point with band energies, 31 runs (26 atoms, 200 k-points, spin-polarised): from 68 s (bands at 56 k-points) to 5.0 min (bands at 474 k-points) on 16 vCPUs (Intel Xeon), summing to 95 min.", "BoltzTraP2, band interpolation and Boltzmann transport, 5 runs (26 atoms, 14 bands): from 3 s (56 irreducible k-points) to 38 s (2,620 irreducible k-points) on 4 vCPUs (AMD EPYC), summing to 53 s.", "BoltzTraP2, band interpolation and Boltzmann transport (26 atoms, 14 bands, 7,120 irreducible k-points): 2.5 min on 32 vCPUs (AMD EPYC).", "Together these used 27 vCPU-hours."]}}